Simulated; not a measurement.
{"formula": "SrNb4O11", "space_group": "P6_322", "property": "relaxed structure and formation energy", "method": {"name": "r²SCAN", "program": "dft", "known_error": "On oxides and halides in our tests, it missed measured formation enthalpies by 0.07 eV per atom and volumes by 1% on average. Its competing phases and elements may have used any of our builds. Put on one zero, their energies agreed within 0.13 meV per atom in nine of ten, but about one magnetic run in fifty ended in another state."}, "notes": ["A learned potential took the relaxation's first steps, and DFT finished it. No distortion of lower symmetry was looked for, except any that an order of spins or orbitals brings, so the crystal may be unstable against one.", "The hull is built from a list of measured and predicted phases of these elements, in the same method. Most of those were relaxed by a learned potential and then loosely by DFT, which in a few left the potential's cell as it was.", "In our tests the cohesive energies of 22 transition metals missed by 0.4 eV per atom on average, and a compound carries its elements' errors in proportion.", "A label such as Nb1 counts that element's sites, in the structure's order.", "The formation energy is relative to fcc Sr (ferromagnetic in r²SCAN, unlike the real metal; the moments lower that metal by about 8 meV per Sr atom), bcc Nb and O₂ molecules.", "Our list of phases has no other structure of this formula, so none was compared.", "In a wide-gap oxide of Ti, V, Nb, Ta, Mo or W, the gap in r²SCAN is typically 0 to 15% below the measured edge of absorption, by our tests."], "caution": "Some of these results are doubtful; see the notes after them.", "structure": {"cell": {"a": 6.28, "c": 12.35}, "sites": [["Sr", "2c", "1/3", "2/3", 0.25], ["Nb", "2d", "1/3", "2/3", 0.75], ["Nb", "6g", 0.6446, 0, 0], ["O", "4f", "1/3", "2/3", 0.0346], ["O", "6g", 0.2425, 0, 0], ["O", "12i", 0.0626, 0.4367, 0.6538]], "relaxed_in": "r²SCAN", "before_relaxation": {"source": "a guess, made by putting other elements into another crystal's structure, and relaxing or resizing it with learned potentials", "space_group": "P6_322", "cell": {"a": 6.284, "c": 12.35}, "sites": [["Sr", "2c", "1/3", "2/3", 0.25], ["Nb", "2d", "1/3", "2/3", 0.75], ["Nb", "6g", 0.6444, 0, 0], ["O", "4f", "1/3", "2/3", 0.0332], ["O", "6g", 0.2415, 0, 0], ["O", "12i", 0.0618, 0.4403, 0.6536]]}}, "values": {"formation_energy_eV_per_atom": -3.028, "energy_above_hull_meV_per_atom": 0, "cohesive_energy_eV_per_atom": 6.7, "band_gap_eV": 3.22, "gap_is_direct": false, "least_direct_gap_eV": 3.34, "density_g_per_cm3": 5.0, "volume_Å3_per_atom": 13.18, "magnetic_order": "none", "dimensions_of_bonding": 3, "is_polar": false, "nearest_neighbours_Å": {"Nb–O": 1.96, "Sr–O": 2.53}, "neighbours": {"Sr": "8 O (6 at 2.53 and 2 at 2.66 Å)", "Nb1": "6 O at 1.98 Å [NbO₆ octahedron, angles 84 to 102°]", "Nb2": "7 O (6 at 1.96 to 2.07 and 1 at 2.53 Å) [distorted NbO₇ pentagonal bipyramid]", "O1": "3 Nb at 2.07 Å and 1 Sr at 2.66 Å", "O2": "3 Nb (2 at 1.98 and 1 at 2.53 Å, the nearest two 156° apart)", "O3": "2 Nb at 1.96 and 1.98 Å (139° apart) and 1 Sr at 2.53 Å"}, "shortest_distances_of_other_pairs_Å": {"Nb–Nb": 3.51, "Sr–Nb": 3.63}, "lowest_mixture_of_other_formulas": [{"formula": "SrNb2O6", "space_group": "P2_1/c", "share_of_atoms": 0.562, "formation_energy_eV_per_atom": -3.131, "structure_is_from": "the Materials Project"}, {"formula": "Nb2O5", "space_group": "C2/c", "share_of_atoms": 0.438, "formation_energy_eV_per_atom": -2.889, "structure_is_from": "the Materials Project"}], "energy_above_that_mixture_meV_per_atom": -3}, "notes_on_the_results": {"notes": ["In a separate calculation of its elastic constants at 0 K, a strain lowered the structure's energy, so it came out mechanically unstable. These values are for it undistorted.", "Through its 8 O, Sr shares edges with 9 Nb. Through its 6 O, Nb1 shares edges with 3 Sr, and corners with 6 Nb (Nb–O–Nb 139°). Through its 7 O, Nb2 shares edges with 2 Sr and 4 Nb, and corners with 4 Nb.", "The relaxed crystal is itself among the listed phases, one built by analogy with a form of SrTa₄O₁₁.", "No moments survive from a start with parallel spins.", "The band gap is indirect, from A to a point near k = (0.32, 0.32, 0.17). The least direct gap lies at a point near k = (0, 0, 0.25). Here k is in the reciprocal axes of the conventional cell."]}, "run_times": {"relaxation_and_ground_state": ["The learned potential PET-MAD, first guess at the structure, which DFT may not use (32 atoms): 15 s on 4 vCPUs (AMD EPYC).", "r²SCAN single point, 2 runs (32 atoms): 31 s (32 k-points, spin-polarised) and 42 s (108 k-points) on 4 vCPUs (AMD EPYC).", "r²SCAN relaxation (32 atoms, 32 k-points, 6 steps): 11 s on 16 vCPUs (AMD EPYC).", "r²SCAN single point with band energies, 2 runs (32 atoms, 32 k-points): 13 s (bands at 21 k-points) and 19 s (bands at 41 k-points) on 16 vCPUs (AMD EPYC).", "r²SCAN single point with band energies (32 atoms, 32 k-points, bands at 12 k-points): 38 s on 4 vCPUs (AMD EPYC).", "Together these used 20 vCPU-minutes."]}}